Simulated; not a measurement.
{"formula": "Y2RhB6", "space_group": "Pbam", "property": "plasma frequency and Fermi velocity", "method": {"name": "r²SCAN", "program": "The DFT code and BoltzTraP2 26.3.1", "known_error": "In our tests on 28 metals, its plasma frequencies missed the measured ones by 13% in the median and were mostly too high, most of all in the magnets Fe and FeSn, at 1.7 and 2.6 times the measured."}, "notes": ["BoltzTraP2 interpolated the bands from 1620 irreducible k-points. The sums over the Fermi surface are at 300 K, without spin–orbit coupling. The plasma frequency is Drude's, unscreened. All electrons are taken to have one mean free path λ, which isn't calculated. Correlations that make electrons heavier are left out."], "structure": {"cell": {"a": 9.192, "b": 11.514, "c": 3.66}, "sites": [["Y", "4g", 0.0551, 0.1258, 0], ["Y", "4g", 0.176, 0.4132, 0], ["Rh", "4g", 0.1397, 0.6788, 0], ["B", "4h", 0.0162, 0.2873, 0.5], ["B", "4h", 0.053, 0.5669, 0.5], ["B", "4h", 0.115, 0.9686, 0.5], ["B", "4h", 0.1344, 0.8149, 0.5], ["B", "4h", 0.2062, 0.2344, 0.5], ["B", "4h", 0.2482, 0.5799, 0.5]], "relaxed_in": "r²SCAN", "starting_structure": "a calculated one from the Open Quantum Materials Database"}, "values": {"plasma_frequency_eV": 2.27, "rms_fermi_velocity_1e5_m_per_s": 2.33, "resistivity_times_mean_free_path_1e-16_ohm_m2": 24.8, "lowest_plasma_frequency_eV": 2.01, "highest_plasma_frequency_eV": 2.53, "resistivity_times_mean_free_path_along_best_axis_1e-16_ohm_m2": 20.9, "resistivity_times_mean_free_path_along_worst_axis_1e-16_ohm_m2": 28.8}, "ground_state": {"method": "r²SCAN", "program": "dft", "energy_above_hull_meV_per_atom": 29, "magnetic_order": "none"}, "notes_on_the_results": {"notes": ["The plasma frequency is 2.53 eV along a, 2.23 along b and 2.01 along c, with a root mean square of 2.27. On their own k-mesh, these sums have 0.39 states per eV and atom at the Fermi level.", "The resistivity times λ is 20.9 × 10⁻¹⁶ Ω m² along a, 26.0 along b and 28.8 along c, with a harmonic mean of 24.8."]}, "run_times": {"this_property": ["r²SCAN single point with band energies, 10 runs (36 atoms, 144 k-points): from 11 s (bands at 46 k-points) to 67 s (bands at 810 k-points) on 16 vCPUs, summing to 6.9 min.", "BoltzTraP2, band interpolation and Boltzmann transport, 5 runs (36 atoms, 10 bands): from 3 s (46 irreducible k-points) to 17 s (1,620 irreducible k-points) on 4 vCPUs (AMD EPYC), summing to 31 s.", "Together these used 1.9 vCPU-hours."]}}